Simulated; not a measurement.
{"formula": "Cs2TlInCl4", "space_group": "P2/m", "property": "electric field gradients and quadrupole couplings", "method": {"name": "r²SCAN+rVV10", "program": "dft", "known_error": "In our tests on 74 crystals, 83 quadrupole couplings of various elements lay typically 10% from the measured ones, and within 25% four times in five, though small ones can be far off."}, "notes": ["The gradients are for atoms at rest. Vzz is the tensor's principal value of largest size. A coupling is the size of eQVzz/h, for the isotope's tabulated quadrupole moment Q (Stone, IAEA, INDC(NDS)-0833, 2021). A site's number counts its element's sites in the structure's order.", "Spin–orbit coupling is left out, which can move the gradients at and beside Tl and In. In our tests it moved some heavy elements' by next to nothing, and Bi's in Bi₂Se₃ by over half.", "We haven't compared a gradient at Tl with measurement, so the known error doesn't cover it.", "The remaining notes are on the crystal's structure and ground state.", "Without spin–orbit coupling, the gap in r²SCAN+rVV10 of a halide of Tl or Pb is typically about 10% too narrow.", "With spin–orbit coupling a gap in r²SCAN+rVV10 is usually too narrow, so it needn't be nearer the real one than the gap without."], "values": {"sites": {"Cs1": {"Vzz_1e21_V_per_m2": -3.36, "asymmetry": 0.07, "isotope": "133Cs", "quadrupole_coupling_size_MHz": 0.279, "highest_NQR_line_MHz": 0.06}, "Cs2": {"Vzz_1e21_V_per_m2": -3.48, "asymmetry": 0.09, "isotope": "133Cs", "quadrupole_coupling_size_MHz": 0.289, "highest_NQR_line_MHz": 0.062}, "Tl": {"Vzz_1e21_V_per_m2": 3.47, "asymmetry": 0.01}, "In": {"Vzz_1e21_V_per_m2": 1.2, "asymmetry": 0.02, "isotope": "115In", "quadrupole_coupling_size_MHz": 22.3, "highest_NQR_line_MHz": 3.72}, "Cl1": {"Vzz_1e21_V_per_m2": -0.32, "asymmetry": 0.64, "Vzz_axis": "at 72° to its shortest bond (to In)", "isotope": "35Cl", "quadrupole_coupling_size_MHz": 0.639, "highest_NQR_line_MHz": 0.34}, "Cl2": {"Vzz_1e21_V_per_m2": -0.33, "asymmetry": 0.38, "Vzz_axis": "along a", "isotope": "35Cl", "quadrupole_coupling_size_MHz": 0.644, "highest_NQR_line_MHz": 0.33}}}, "structure": {"cell": {"a": 8.021, "b": 4.721, "c": 8.172, "beta": 109.88}, "sites": [["Cs", "1a", 0, 0, 0], ["Cs", "1f", 0, 0.5, 0.5], ["Tl", "1e", 0.5, 0.5, 0], ["In", "1g", 0.5, 0, 0.5], ["Cl", "2m", 0.2735, 0, 0.7573], ["Cl", "2n", 0.2742, 0.5, 0.2586]], "relaxed_in": "r²SCAN+rVV10", "starting_structure": "a calculated one from the Alexandria database"}, "ground_state": {"method": "r²SCAN+rVV10", "program": "dft", "energy_above_hull_meV_per_atom": 91, "magnetic_order": "none"}, "notes_on_the_results": {"notes": ["By Löwdin's projections, Cl1's p orbital along the axis of Vzz holds 1.82 electrons, and the two across it 1.82 each on average; Cl2's p orbital along the axis of Vzz holds 1.82 electrons, and the two across it 1.82 each on average. These counts move charge from anions to cations, so they compare only between sites with like neighbours, and to about 0.03 electron. In our tests an imbalance of under 0.2 electron followed the gradient poorly."]}, "run_times": {"this_property": ["r²SCAN+rVV10 single point with electric field gradients (8 atoms, 140 k-points): 21 s on 4 vCPUs (Intel Xeon).", "r²SCAN+rVV10 single point (8 atoms, 140 k-points): 18 s on 4 vCPUs (Intel Xeon).", "Together these used 2.6 vCPU-minutes."]}}